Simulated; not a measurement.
{"formula": "ReB4", "space_group": "P6_3/mmc", "property": "the elastic constants, and the bulk, shear and Young's moduli", "method": {"name": "small strains, starting from the crystal as relaxed in PBE", "program": "our DFT code", "run_in": "PBE", "as_run": ["Our DFT code strained the relaxed crystal, in PBE."], "by_quantity": ["bulk modulus: PBE, Hill's mean"], "in_general": "The cell is strained slightly along each independent direction, its atoms are relaxed, and the elastic constants are read from the stresses, in the ground state's own method and magnetic order. The moduli are Hill's means for a dense polycrystal at 0 K. They say how a perfect crystal gives at first, and nothing of when it yields or breaks. Our DFT code, VASP or ABINIT gives the forces and stresses, and our own scripts fit the constants to them. Outside our DFT code they also relax the atoms, and they correct VASP's stress for its cutoff."}, "notes": ["Our DFT code strained the relaxed crystal, in PBE."], "structure": {"cell": {"a": 2.935, "c": 10.827}, "sites": [["Re", "2c", "1/3", "2/3", 0.25], ["B", "4f", "1/3", "2/3", 0.0419], ["B", "4f", "1/3", "2/3", 0.6152]], "relaxed_in": "PBE", "starting_structure": "a guess, made by putting its elements into the structure of WB4 from the Open Quantum Materials Database"}, "values": {"bulk_modulus_in_GPa": 310, "shear_modulus_in_GPa": 223, "Young's_modulus_in_GPa": 540}, "notes_on_the_results": {"notes": ["Elastic constants in GPa (atoms relaxed under strains of about 2%, x along a and y in the plane of a and b): C₁₁ = 568, C₁₂ = 125, C₁₃ = 121, C₃₃ = 1006, C₄₄ = 174.", "A polycrystal, by Hill's mean: bulk modulus 310 GPa, shear modulus 223 GPa, Young's modulus 540 GPa, Poisson's ratio 0.21."]}, "run_times": {"this_calculation": ["Our DFT code, PBE relaxation in a fixed cell for the elastic constants, 4 runs (10 atoms, 3,703 k-points): from 4 s (4 steps) to 26 s (6 steps) on 16 vCPUs (AMD EPYC), summing to 55 s."]}}